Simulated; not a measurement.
{"formula": "TiIrP", "space_group": "P2_1/m", "property": "Mössbauer parameters", "of": {"nucleus": "193Ir"}, "method": {"name": "r²SCAN", "program": "dft", "known_error": "These runs use's own PAW data, which differ from the ground state's."}, "notes": ["Spin–orbit coupling is left out, which can move the gradients at and beside Ir. In our tests it moved some heavy elements' by next to nothing, and Bi's in Bi₂Se₃ by over half.", "Where the asymmetry is near 1, the signs and Vzz's axis say little."], "caution": "The crystal's structure or ground state is in some doubt; see the notes after the results.", "structure": {"cell": {"a": 6.269, "b": 3.729, "c": 10.712, "beta": 90.47}, "sites": [["Ti", "2e", 0.0244, 0.25, 0.2128], ["Ti", "2e", 0.5318, 0.25, 0.1159], ["Ti", "2e", 0.6498, 0.25, 0.4217], ["Ir", "2e", 0.0253, 0.25, 0.5932], ["Ir", "2e", 0.1493, 0.25, 0.9587], ["Ir", "2e", 0.6331, 0.25, 0.7083], ["P", "2e", 0.2487, 0.25, 0.4178], ["P", "2e", 0.2701, 0.25, 0.7528], ["P", "2e", 0.7538, 0.25, 0.916]], "relaxed_in": "r²SCAN", "starting_structure": "a calculated one from the Alexandria database"}, "values": {"sites": {"Ir1": {"isomer_shift_mm_per_s": -0.39, "quadrupole_splitting_mm_per_s": -1.11, "Vzz_1e21_V_per_m2": -6.47, "asymmetry": 0.84, "Vzz_axis": "along c"}, "Ir2": {"isomer_shift_mm_per_s": -0.41, "quadrupole_splitting_mm_per_s": 0.87, "Vzz_1e21_V_per_m2": 5.5, "asymmetry": 0.41, "Vzz_axis": "along a (towards a neighbouring P)"}, "Ir3": {"isomer_shift_mm_per_s": -0.34, "quadrupole_splitting_mm_per_s": 0.87, "Vzz_1e21_V_per_m2": 4.87, "asymmetry": 0.99}}, "mean_isomer_shift_mm_per_s": -0.38}, "ground_state": {"method": "r²SCAN", "program": "dft", "energy_above_hull_meV_per_atom": 23, "magnetic_order": "none"}, "notes_on_the_results": {"notes": ["The parameters are for atoms at rest. Velocities are for the γ ray of 73 keV. The splitting has the sign of eQVzz, for the ground level's tabulated quadrupole moment Q of +751 mb (Stone, IAEA, INDC(NDS)-0833, 2021). A site's number counts its element's sites in the structure's order.", "At Ir3 the asymmetry is so near 1 that the quadrupole splitting and Vzz have no sign.", "By Löwdin's projections in the DFT code, Ir1's d orbitals hold 8.11 electrons, and dxy + dx²−y² − (dxz + dyz)/2 − dz² is +0.02, with z along the axis of Vzz; Ir2's d orbitals hold 8.12 electrons, and dxy + dx²−y² − (dxz + dyz)/2 − dz² is −0.03, with z along the axis of Vzz; Ir3's d orbitals hold 8.12 electrons, and dxy + dx²−y² − (dxz + dyz)/2 − dz² is +0.01, with z along the axis of Vzz. These counts move charge from anions to cations, so they compare only between sites with like neighbours, and to about 0.03 electron. A positive imbalance makes Vzz more positive, but uneven p orbitals, which aren't counted, often outweigh it.", "The isomer shift is against Ir metal, from the density at the nucleus by a straight line that is fitted to the measured shifts of 7 sites. So few sites make the known error itself unsure, and five of them are complex ions, which we calculated in salts of our own choice.", "The remaining notes are on the crystal's structure and ground state.", "The crystal lies 23 meV per atom above another structure of this formula, one built by analogy with a form of TiCoP, in space group Pnma."]}, "run_times": {"this_property": ["r²SCAN single point with electric field gradients (18 atoms, 720 k-points): 74 s on 16 vCPUs (Intel Xeon).", "r²SCAN single point with electric field gradients on a coarser k-mesh as a check (18 atoms, 336 k-points): 2.1 min on 4 vCPUs (Intel Xeon).", "r²SCAN single point (18 atoms, 336 k-points): 14 s on 16 vCPUs (AMD EPYC).", "Together these used 32 vCPU-minutes."]}}